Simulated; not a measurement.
{"formula": "Hf4ZrZn", "space_group": "P4/mmm", "property": "orbital make-up of the electronic states", "method": {"name": "r²SCAN, with Löwdin's projections of the states", "program": "our DFT code", "known_error": "In our tests on 61 crystals, our DFT code and VASP agreed within 0.05 eV on a centre and 1 point on a share nine times in ten, but another choice of orbitals often changes a share by 10 to 60% of itself, and typically moves a centre by 0.1 eV, or by 0.3 for an early metal's d and 0.7 for a metal's p."}, "notes": ["Our DFT code projects the states on free atoms' orbitals, made orthogonal by Löwdin's method, and our own script averages over energy, so counts and shares are approximate.", "A shell's centre is the mean energy of the middle 80% of its filled states, over all its element's atoms, and its marks are the means around their 10% and 90% points. Its count includes its share of the bonds, so a formally empty shell has one too.", "In our tests against measurement (in arXiv:1505.05245 and arXiv:2007.11150), r²SCAN put the d states of Zn and Cd 1.6 to 3.2 eV too high.", "Energies are from the Fermi level, and states are counted down to −17 eV. A shell may have gaps between its marks, so its centre is a mean and needn't be a level. Weight in a distant band can pull a mark far out, and the centre too.", "Densities of states are of both spins, and are converged to about 5%, except beside narrow peaks and in dips. Those at the Fermi level are averaged over about 0.1 eV, so beside a steep edge they take in its tail.", "The rest of the states lies in shells that aren't named, such as most elements' outer s, or in no orbital, as between the atoms. Most metals' empty p shells aren't projected on, so their neighbours' counts and shares take in part of that weight.", "These states are calculated without spin–orbit coupling, which would split Hf 5d."], "structure": {"cell": {"a": 3.192, "c": 12.46}, "sites": [["Hf", "2g", 0, 0, 0.3559], ["Hf", "2h", 0.5, 0.5, 0.1857], ["Zr", "1a", 0, 0, 0], ["Zn", "1d", 0.5, 0.5, 0.5]], "relaxed_in": "r²SCAN", "starting_structure": "a calculated one from the Alexandria database"}, "values": {"filled_shells": {"Hf 5d": {"electrons_per_atom": 3.1, "centre_eV": -1.65, "lower_mark_eV": -3.7, "upper_mark_eV": -0.4}, "Zr 4d": {"electrons_per_atom": 3.1, "centre_eV": -1.33, "lower_mark_eV": -3.0, "upper_mark_eV": -0.2}, "Zn 3d": {"electrons_per_atom": 9.9, "centre_eV": -7.43, "lower_mark_eV": -7.6, "upper_mark_eV": -7.3}}, "states_at_the_fermi_level_per_eV_per_atom": 1.1, "mean_states_per_eV_per_atom_in_ranges_from_the_fermi_level": {"−1.5 to 0 eV": 1.01, "−0.3 to 0 eV": 1.01, "0 to 0.3 eV": 1.06, "0 to 1.5 eV": 0.89}, "shares_at_the_fermi_level_percent": {"Hf 5d": 56, "Zr 4d": 25, "the rest": 19}, "states_at_the_fermi_level_per_eV_per_atom_of_its_element": {"Hf 5d": 0.92, "Zr 4d": 1.65, "Zn 3d": 0.015}}, "ground_state": {"method": "r²SCAN", "program": "our DFT code", "energy_above_hull_meV_per_atom": 49, "magnetic_order": "none"}, "notes_on_the_results": {"notes": ["Within 1.5 eV of the Fermi level the density of states, per eV and atom and averaged over about 0.1 eV, is highest (1.12) at −0.90 eV. Within 1.5 eV of the Fermi level it is lowest (0.75) at +0.90 eV."]}, "run_times": {"this_property": ["Our DFT code, r²SCAN single point with density of states (6 atoms, 363 k-points, 2,646-point k-mesh for the density of states): 49 s on 4 vCPUs (AMD EPYC)."]}}